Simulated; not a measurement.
{"series": "Ions by the loss of Cp from RhCp(C2H4)ₙ, in the gas", "what_changes": "the number of C2H4 ligands, n", "about": "These values are gathered from the members' own records, and the series may have further members that aren't given here. A pair of members is compared in the methods that have both. The methods disagree on it if two put it in opposite orders, each by more than any stated margin, and it's otherwise too close to tell if one is within that margin. Signs are counted likewise. A percentage is null where the mean size is within the margin. Agreement between methods doesn't show that they're right.", "quantities": [{"quantity": "the threshold at 0 K of dissociative attachment, with the electron on what is lost, in eV", "methods_and_checks": ["A threshold is the least energy that an electron has to bring for the parts at rest, with no barrier or resonance calculated, and a negative one means that the step gives out energy. Single points in PySCF, in a triple-zeta basis with diffuse functions (quadruple zeta for CCSD(T)), on ωB97X-D3(BJ) structures, with a shared spin–orbit shift and, unless the value is vertical, zero-point energy. A member may never have been made. Each ion has the lowest form that any start reached. Other isomers weren't searched for, and may lie lower. Thresholds of attachment aren't checked against measurements."], "members": [{"member": "e⁻ + RhCp → Rh + Cp⁻", "note": "The doublet of Rh lies too close to its quartet to be sure of its spin. One determinant may give only part of the spin–orbit lowering of the free Rh, so thresholds that produce it may be too high.", "ωB97M-V": 1.51, "PBE0-D3(BJ)": 1.35, "r²SCAN-D4": 1.43, "B2GP-PLYP-D3(BJ)": 1.4, "CCSD(T)": 1.5}, {"member": "e⁻ + RhCp(C2H4) → Rh(C2H4) + Cp⁻", "note": "ωB97M-V is 0.38 eV from CCSD(T) for this value, so the main value is unsure.", "ωB97M-V": 1.34, "PBE0-D3(BJ)": 1.4, "r²SCAN-D4": 1.58, "B2GP-PLYP-D3(BJ)": 1.66, "CCSD(T)": 1.72}, {"member": "e⁻ + RhCp(C2H4)2 → Rh(C2H4)2 + Cp⁻", "ωB97M-V": 1.55, "PBE0-D3(BJ)": 1.62, "r²SCAN-D4": 1.76, "B2GP-PLYP-D3(BJ)": 1.98}], "agreement": {"margin": 0.05, "all methods": {"on_each_member's_sign": {"agree": 3, "disagree": 0}, "on_each_pair's_order": {"agree": 1, "disagree": 1, "too_close_to_tell": 1}}, "PBE0-D3(BJ) against ωB97M-V": {"on_each_member's_sign": {"agree": 3, "disagree": 0}, "on_each_pair's_order": {"agree": 1, "disagree": 0, "too_close_to_tell": 2}, "mean_difference": -0.01, "mean_absolute_difference_as_percent_of_the_mean_size": 6.6, "mean_absolute_difference_in_changes_between_members_as_percent_of_their_mean_size": 109.5}, "r²SCAN-D4 against ωB97M-V": {"on_each_member's_sign": {"agree": 3, "disagree": 0}, "on_each_pair's_order": {"agree": 1, "disagree": 1, "too_close_to_tell": 1}, "mean_difference": 0.123, "mean_absolute_difference_as_percent_of_the_mean_size": 12.0, "mean_absolute_difference_in_changes_between_members_as_percent_of_their_mean_size": 152.4}, "B2GP-PLYP-D3(BJ) against ωB97M-V": {"on_each_member's_sign": {"agree": 3, "disagree": 0}, "on_each_pair's_order": {"agree": 1, "disagree": 1, "too_close_to_tell": 1}, "mean_difference": 0.213, "mean_absolute_difference_as_percent_of_the_mean_size": 19.5, "mean_absolute_difference_in_changes_between_members_as_percent_of_their_mean_size": 257.1}, "CCSD(T) against ωB97M-V": {"on_each_member's_sign": {"agree": 2, "disagree": 0}, "on_each_pair's_order": {"agree": 0, "disagree": 1}, "mean_difference": 0.185, "mean_absolute_difference_as_percent_of_the_mean_size": 13.7, "mean_absolute_difference_in_changes_between_members_as_percent_of_their_mean_size": 229.4}}}, {"quantity": "the threshold at 0 K of dissociative ionisation, in eV", "methods_and_checks": ["A threshold is the least energy that an electron has to bring for the parts at rest, with no barrier or resonance calculated, and a negative one means that the step gives out energy. Single points in PySCF, in a triple-zeta basis with diffuse functions (quadruple zeta for CCSD(T)), on ωB97X-D3(BJ) structures, with a shared spin–orbit shift and, unless the value is vertical, zero-point energy. A member may never have been made. Each ion has the lowest form that any start reached. Other isomers weren't searched for, and may lie lower. The check that follows covers only the members that are marked as within it. On 16 measured thresholds of dissociative ionisation (of halomethanes, three hydrides and three carbonyls), ωB97M-V is off by a mean of 0.25 eV (2.1%), which passes the limit of 3% that was set beforehand, as do its trends."], "members": [{"member": "e⁻ + RhCp → Rh⁺ + Cp + 2 e⁻", "note": "CCSD(T) is unsure, since its triples move it by 0.63 eV for this value. One determinant may give only part of the spin–orbit lowering of the free Rh⁺, so thresholds that produce it may be too high.", "ωB97M-V": 10.41, "PBE0-D3(BJ)": 10.6, "r²SCAN-D4": 10.82, "B2GP-PLYP-D3(BJ)": 10.63, "CCSD(T)": 10.75}, {"member": "e⁻ + RhCp(C2H4) → Rh(C2H4)⁺ + Cp + 2 e⁻", "note": "ωB97M-V is 0.57 eV from CCSD(T) for this value, so the main value is unsure. CCSD(T) is unsure, since its triples move it by 0.85 eV for this value.", "ωB97M-V": 10.15, "PBE0-D3(BJ)": 10.23, "r²SCAN-D4": 10.44, "B2GP-PLYP-D3(BJ)": 10.69, "CCSD(T)": 10.72}, {"member": "e⁻ + RhCp(C2H4)2 → Rh(C2H4)2⁺ + Cp + 2 e⁻", "note": "The methods disagree on the spin of Rh(C2H4)2⁺: the triplet is lower in ωB97M-V, by up to 0.07 eV. The relaxed Rh(C2H4)2⁺ is taken as the singlet in every method.", "ωB97M-V": 10.29, "PBE0-D3(BJ)": 10.23, "r²SCAN-D4": 10.24, "B2GP-PLYP-D3(BJ)": 10.67}], "agreement": {"margin": 0.05, "all methods": {"on_each_member's_sign": {"agree": 3, "disagree": 0}, "on_each_pair's_order": {"agree": 0, "disagree": 2, "too_close_to_tell": 1}}, "PBE0-D3(BJ) against ωB97M-V": {"on_each_member's_sign": {"agree": 3, "disagree": 0}, "on_each_pair's_order": {"agree": 2, "disagree": 0, "too_close_to_tell": 1}, "mean_difference": 0.07, "mean_absolute_difference_as_percent_of_the_mean_size": 1.1, "mean_absolute_difference_in_changes_between_members_as_percent_of_their_mean_size": 96.2}, "r²SCAN-D4 against ωB97M-V": {"on_each_member's_sign": {"agree": 3, "disagree": 0}, "on_each_pair's_order": {"agree": 2, "disagree": 1}, "mean_difference": 0.217, "mean_absolute_difference_as_percent_of_the_mean_size": 2.4, "mean_absolute_difference_in_changes_between_members_as_percent_of_their_mean_size": 176.9}, "B2GP-PLYP-D3(BJ) against ωB97M-V": {"on_each_member's_sign": {"agree": 3, "disagree": 0}, "on_each_pair's_order": {"agree": 0, "disagree": 1, "too_close_to_tell": 2}, "mean_difference": 0.38, "mean_absolute_difference_as_percent_of_the_mean_size": 3.7, "mean_absolute_difference_in_changes_between_members_as_percent_of_their_mean_size": 123.1}, "CCSD(T) against ωB97M-V": {"on_each_member's_sign": {"agree": 2, "disagree": 0}, "on_each_pair's_order": {"agree": 0, "disagree": 0, "too_close_to_tell": 1}, "mean_difference": 0.455, "mean_absolute_difference_as_percent_of_the_mean_size": 4.4, "mean_absolute_difference_in_changes_between_members_as_percent_of_their_mean_size": 88.5}}}, {"quantity": "the threshold at 0 K of dissociative attachment, with the electron on what remains, in eV", "methods_and_checks": ["A threshold is the least energy that an electron has to bring for the parts at rest, with no barrier or resonance calculated, and a negative one means that the step gives out energy. Single points in PySCF, in a triple-zeta basis with diffuse functions (quadruple zeta for CCSD(T)), on ωB97X-D3(BJ) structures, with a shared spin–orbit shift and, unless the value is vertical, zero-point energy. A member may never have been made. Each ion has the lowest form that any start reached. Other isomers weren't searched for, and may lie lower. Thresholds of attachment aren't checked against measurements."], "members": [{"member": "e⁻ + RhCp → Rh⁻ + Cp", "note": "One determinant may give only part of the spin–orbit lowering of the free Rh⁻, so thresholds that produce it may be too high.", "ωB97M-V": 2.29, "PBE0-D3(BJ)": 2.17, "r²SCAN-D4": 2.11, "B2GP-PLYP-D3(BJ)": 2.26, "CCSD(T)": 2.17}, {"member": "e⁻ + RhCp(C2H4) → Rh(C2H4)⁻ + Cp", "note": "In ωB97M-V, Rh(C2H4)⁻ is a mixture of spins (⟨S²⟩ is 0.53, against 0.00 for a pure singlet), and no energy is corrected for that.", "ωB97M-V": 2.83, "PBE0-D3(BJ)": 2.68, "r²SCAN-D4": 2.61, "B2GP-PLYP-D3(BJ)": 3.21, "CCSD(T)": 2.98}, {"member": "e⁻ + RhCp(C2H4)2 → Rh(C2H4)2⁻ + Cp", "ωB97M-V": 2.43, "PBE0-D3(BJ)": 2.36, "r²SCAN-D4": 2.29, "B2GP-PLYP-D3(BJ)": 2.52}], "agreement": {"margin": 0.05, "all methods": {"on_each_member's_sign": {"agree": 3, "disagree": 0}, "on_each_pair's_order": {"agree": 3, "disagree": 0}}, "PBE0-D3(BJ) against ωB97M-V": {"on_each_member's_sign": {"agree": 3, "disagree": 0}, "on_each_pair's_order": {"agree": 3, "disagree": 0}, "mean_difference": -0.113, "mean_absolute_difference_as_percent_of_the_mean_size": 4.5, "mean_absolute_difference_in_changes_between_members_as_percent_of_their_mean_size": 14.8}, "r²SCAN-D4 against ωB97M-V": {"on_each_member's_sign": {"agree": 3, "disagree": 0}, "on_each_pair's_order": {"agree": 3, "disagree": 0}, "mean_difference": -0.18, "mean_absolute_difference_as_percent_of_the_mean_size": 7.2, "mean_absolute_difference_in_changes_between_members_as_percent_of_their_mean_size": 14.8}, "B2GP-PLYP-D3(BJ) against ωB97M-V": {"on_each_member's_sign": {"agree": 3, "disagree": 0}, "on_each_pair's_order": {"agree": 3, "disagree": 0}, "mean_difference": 0.147, "mean_absolute_difference_as_percent_of_the_mean_size": 6.6, "mean_absolute_difference_in_changes_between_members_as_percent_of_their_mean_size": 75.9}, "CCSD(T) against ωB97M-V": {"on_each_member's_sign": {"agree": 2, "disagree": 0}, "on_each_pair's_order": {"agree": 1, "disagree": 0}, "mean_difference": 0.015, "mean_absolute_difference_as_percent_of_the_mean_size": 5.3, "mean_absolute_difference_in_changes_between_members_as_percent_of_their_mean_size": 50.0}}}]}